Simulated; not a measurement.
{"formula": "Nb2FeCo3", "space_group": "P6_3/mmc", "property": "Bader charges", "method": {"name": "r²SCAN, with Bader's analysis of the density", "program": "our DFT code", "known_error": "In our tests on over 100 crystals, our DFT code's and VASP's mean charges of an element differed by 0.01 e in the median, and by about 0.3 e at most, in perchlorates, where our DFT code's match a calculation with all the electrons."}, "notes": ["A Bader charge is not an oxidation state: in a salt it's usually smaller, and in an alloy it also counts how the atoms share the space.", "Our own script averages the atoms' charges, and gives any maximum of the density on a bond between two like atoms of a non-metal or metalloid to those atoms.", "Electrons between the atoms, as in an electride, count as an atom's unless the density has a maximum there.", "The remaining notes are on the crystal's structure and ground state.", "r²SCAN puts the magnetic metals Cr, Fe and Co too low in energy beside many of their compounds, so one that has been made can seem unstable, most of all where that element is among its competing phases.", "r²SCAN can give a metal moments that are too large, or that the real one lacks, and can choose the wrong order."], "caution": "The crystal's structure or ground state is in some doubt; see the notes after the results.", "values": {"mean_charges_e": {"Nb": 0.92, "Fe": -0.13, "Co": -0.57}, "mean_basin_volumes_Å3": {"Nb": 14.4, "Fe": 11.9, "Co": 12.7}}, "structure": {"cell": {"a": 4.888, "c": 7.613}, "sites": [["Nb", "4f", "1/3", "2/3", 0.0549], ["Fe", "2a", 0, 0, 0], ["Co", "6h", 0.8298, 0.6596, 0.25]], "relaxed_in": "r²SCAN", "starting_structure": "a calculated one from the Materials Project"}, "ground_state": {"method": "r²SCAN", "program": "our DFT code", "energy_above_hull_meV_per_atom": 86, "magnetic_order": "antiferromagnetic"}, "notes_on_the_results": {"notes": ["The remaining notes are on the crystal's structure and ground state.", "In its magnetic order, a distortion strains the crystal by up to 1.0% and shifts atoms by up to 0.02 Å, which is averaged out in the structure that is given."]}, "run_times": {"this_property": ["Our DFT code, r²SCAN single point with Bader charges (24 atoms, 350 k-points, spin-polarised): 1.9 min on 16 vCPUs (AMD EPYC)."]}}